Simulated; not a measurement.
{"formula": "AgCuAl2O4", "space_group": "P-6m2", "property": "relaxed structure and formation energy", "method": {"name": "r²SCAN", "program": "dft", "known_error": "On oxides and halides in our tests, it missed measured formation enthalpies by 0.07 eV per atom and volumes by 1% on average. Its competing phases and elements may have used one too. Put on one zero, their energies agreed within 0.13 meV per atom in nine of ten, but about one magnetic run in fifty ended in another state."}, "notes": ["A learned potential took the relaxation's first steps, and DFT finished it. No distortion of lower symmetry was looked for, except any that an order of spins or orbitals brings, so the crystal may be unstable against one.", "The hull is built from a list of measured and predicted phases of these elements, in the same method. Most of those were relaxed by a learned potential and then loosely by DFT, which in a few left the potential's cell as it was.", "In our tests the cohesive energies of 22 transition metals missed by 0.4 eV per atom on average, and a compound carries its elements' errors in proportion.", "A label such as O1 counts that element's sites, in the structure's order.", "The formation energy is relative to fcc Ag, fcc Cu, fcc Al and O₂ molecules.", "Our list of phases has no other structure of this formula, so none was compared.", "r²SCAN binds monovalent Cu in oxides too weakly against divalent Cu and the metal, by about 0.1 eV for each Cu atom in our test against measurement. So it makes Cu₂O unstable against CuO and Cu, though the real one is stable.", "r²SCAN puts Cu's and Ag's filled d levels too high, so such a compound's gap is typically 0.8 to 1.5 eV too narrow, and can close."], "values": {"formation_energy_eV_per_atom": -2.234, "energy_above_hull_meV_per_atom": 27, "cohesive_energy_eV_per_atom": 5.4, "band_gap_eV": 1.26, "gap_is_direct": false, "least_direct_gap_eV": 2.26, "density_g_per_cm3": 5.74, "volume_Å3_per_atom": 10.46, "magnetic_order": "none", "dimensions_of_bonding": 3, "is_polar": false, "nearest_neighbours_Å": {"Cu–O": 1.86, "Al–O": 1.91, "Ag–O": 2.11}, "neighbours": {"Ag": "2 O at 2.11 Å (180° apart) and 6 Ag at 2.86 Å", "Cu": "2 O at 1.86 Å (180° apart) and 6 Cu at 2.86 Å", "Al": "6 O at 1.91 Å [AlO₆ octahedron, angles 83 to 97°]", "O1": "3 Al at 1.91 Å and 1 Ag at 2.11 Å", "O2": "1 Cu at 1.86 Å and 3 Al at 1.91 Å"}, "shortest_distances_of_other_pairs_Å": {"Al–Al": 2.86, "Cu–Al": 3.27, "Ag–Al": 3.49}, "lowest_mixture_of_other_formulas": [{"formula": "Al2O3", "space_group": "R-3c", "share_of_atoms": 0.625, "formation_energy_eV_per_atom": -3.308, "structure_is_from": "the Materials Project"}, {"formula": "CuO", "space_group": "C2/c", "share_of_atoms": 0.25, "formation_energy_eV_per_atom": -0.771, "structure_is_from": "the Materials Project"}, {"formula": "Ag", "share_of_atoms": 0.125}], "energy_above_that_mixture_meV_per_atom": 27}, "structure": {"cell": {"a": 2.864, "c": 11.775}, "sites": [["Ag", "1a", 0, 0, 0], ["Cu", "1d", "1/3", "2/3", 0.5], ["Al", "2i", "2/3", "1/3", 0.2606], ["O", "2g", 0, 0, 0.1794], ["O", "2h", "1/3", "2/3", 0.3421]], "relaxed_in": "r²SCAN", "before_relaxation": {"source": "a calculated one from the Open Quantum Materials Database", "space_group": "P-6m2", "cell": {"a": 2.876, "c": 11.842}, "sites": [["Ag", "1a", 0, 0, 0], ["Cu", "1d", "1/3", "2/3", 0.5], ["Al", "2i", "2/3", "1/3", 0.2609], ["O", "2g", 0, 0, 0.1797], ["O", "2h", "1/3", "2/3", 0.3428]]}}, "notes_on_the_results": {"notes": ["Through its 6 O, Al shares edges with 6 Al. That count leaves out Ag and Cu.", "The relaxed crystal is itself among the listed phases, one from OQMD.", "No lower state came from starting with parallel or opposed spins.", "The band gap is indirect, from H to Γ. The least direct gap lies at Γ."]}, "run_times": {"relaxation_and_ground_state": ["The learned potential PET-MAD, first guess at the structure, which DFT may not use (8 atoms): 14 s on 4 vCPUs (AMD EPYC).", "r²SCAN single point, 5 runs: from 5 s (8 atoms, 98 k-points, light settings) to 11 s (16 atoms, 48 k-points, spin-polarised, light settings) on 4 vCPUs (AMD EPYC), summing to 40 s.", "r²SCAN relaxation (8 atoms, 128 k-points, 5 steps): 8 s on 4 vCPUs (AMD EPYC).", "r²SCAN single point with band energies, 2 runs (8 atoms, 128 k-points): 7 s (bands at 26 k-points) and 10 s (bands at 79 k-points) on 4 vCPUs (AMD EPYC).", "Together these used 5.3 vCPU-minutes."]}}